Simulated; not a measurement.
{"formula": "Ba2NiPt", "space_group": "R3m", "property": "relaxed structure and formation energy", "method": {"name": "r²SCAN+rVV10", "program": "our DFT code", "known_error": "On layered crystals in our tests, it missed measured formation enthalpies by 0.08 eV per atom and volumes by 1.9% on average. Its competing phases and elements may have used any of our builds. Put on one zero, their energies agreed within 0.13 meV per atom in nine of ten, but about one magnetic run in fifty ended in another state."}, "notes": ["A learned potential took the relaxation's first steps, and DFT finished it. No distortion of lower symmetry was looked for, except any that an order of spins or orbitals brings, so the crystal may be unstable against one.", "The values with spin–orbit coupling rest on a further run, with no atom moved and the spins started along c. All the others leave it out. In our tests on six compounds, our DFT code and VASP differed by 0.01 eV per atom on average in the coupling's effect on the formation energy.", "The hull is built from a list of measured and predicted phases of these elements, in the same method. Most of those were relaxed by a learned potential and then loosely by DFT, which in a few left the potential's cell as it was.", "In our tests the cohesive energies of 22 transition metals missed by 0.4 eV per atom on average, and a compound carries its elements' errors in proportion.", "The states at the Fermi level are averaged over about 0.1 eV.", "A label such as Ba1 counts that element's sites, in the structure's order.", "The formation energy is relative to bcc Ba, ferromagnetic fcc Ni and fcc Pt.", "Our list of phases has no other structure of this formula, so none was compared."], "caution": "Some of these results are doubtful; see the notes after them.", "structure": {"cell": {"a": 4.339, "c": 25.281}, "sites": [["Ba", "3a", 0, 0, 0], ["Ba", "3a", 0, 0, 0.1633], ["Ni", "3a", 0, 0, 0.4148], ["Pt", "3a", 0, 0, 0.7485]], "relaxed_in": "r²SCAN+rVV10", "before_relaxation": {"source": "a calculated one from the Alexandria database", "space_group": "R3m", "cell": {"a": 4.415, "c": 25.421}, "sites": [["Ba", "3a", 0, 0, 0], ["Ba", "3a", 0, 0, 0.1634], ["Ni", "3a", 0, 0, 0.4149], ["Pt", "3a", 0, 0, 0.7484]]}}, "values": {"formation_energy_eV_per_atom": -0.413, "energy_above_hull_meV_per_atom": 88, "cohesive_energy_eV_per_atom": 4.28, "band_gap_eV": 0.0, "states_at_fermi_level_per_eV_per_atom": 0.47, "unenhanced_sommerfeld_coefficient_mJ_per_K2_per_mol_of_atoms": 1.1, "density_g_per_cm3": 6.39, "volume_Å3_per_atom": 34.35, "magnetic_order": "ferromagnetic", "kind_of_order_is_decided_in_this_method": false, "net_moment_μB_per_formula_unit": 0.17, "formation_energy_with_spin_orbit_eV_per_atom": -0.397, "band_gap_with_spin_orbit_eV": 0.0, "states_at_fermi_level_with_spin_orbit_per_eV_per_atom": 0.53, "dimensions_of_bonding": 2, "is_polar": true, "nearest_neighbours_Å": {"Ni–Pt": 2.51, "Ba–Ni": 3.24, "Ba–Pt": 3.24}, "neighbours": {"Ba1": "3 Ni at 3.24 Å and 3 Pt at 3.25 Å", "Ba2": "3 Pt at 3.24 Å and 3 Ni at 3.25 Å", "Ni": "3 Pt at 2.51 Å and 6 Ba (3 at 3.24 and 3 at 3.25 Å)", "Pt": "3 Ni at 2.51 Å and 6 Ba (3 at 3.24 and 3 at 3.25 Å)"}, "lowest_mixture_of_other_formulas": [{"formula": "Ba2Pt", "space_group": "R-3m", "share_of_atoms": 0.75, "formation_energy_eV_per_atom": -0.668, "structure_is_from": "Alexandria"}, {"formula": "Ni", "share_of_atoms": 0.25}], "energy_above_that_mixture_meV_per_atom": 88}, "notes_on_the_results": {"notes": ["The strongest bonds, judged by their lengths, form layers, and the shortest contact between those is Ba–Ba at 4.97 Å.", "The magnetic order is undecided, since the lowest states are too close to rank with confidence. DFT often gives a metal weak moments that the real one lacks, so this one's may not be real."]}, "run_times": {"relaxation_and_ground_state": ["The learned potential PET-OMat, first guess at the structure, which DFT may not use (4 atoms): 12 s on 4 vCPUs (AMD EPYC).", "Our DFT code, r²SCAN+rVV10 single point, 4 runs: from 10 s (4 atoms, 256 k-points, light settings) to 25 s (8 atoms, 128 k-points, spin-polarised, light settings) on 4 vCPUs (AMD EPYC), summing to 62 s.", "Our DFT code, r²SCAN+rVV10 relaxation, 4 runs (spin-polarised): from 18 s (4 atoms, 338 k-points, 5 steps) to 95 s (8 atoms, 1,024 k-points, 5 steps) on 16 vCPUs (AMD EPYC), summing to 3.6 min.", "Our DFT code, r²SCAN+rVV10 single point, 3 runs (spin-polarised, light settings): from 89 s (8 atoms, 128 k-points) to 5.0 min (16 atoms, 64 k-points) on 16 vCPUs (AMD EPYC), summing to 8.2 min.", "Our DFT code, r²SCAN+rVV10 single point with band energies (4 atoms, 2,048 k-points, bands at 180 k-points, spin-polarised): 38 s on 16 vCPUs (AMD EPYC).", "Our DFT code, r²SCAN+rVV10 single point with density of states (4 atoms, 1,323 k-points, spin-polarised): 39 s on 16 vCPUs (AMD EPYC).", "Our DFT code, r²SCAN+rVV10+SOC single point with density of states (4 atoms, 1,323 k-points): 55 s on 16 vCPUs (AMD EPYC).", "Together these used 3.8 vCPU-hours."]}}